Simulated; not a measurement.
{"formula": "GdFe4P12", "space_group": "Im-3", "property": "Bader charges", "method": {"name": "r²SCAN, with Bader's analysis of the density", "program": "our DFT code", "known_error": "In our tests on over 100 crystals, our DFT code's and VASP's mean charges of an element differed by 0.01 e in the median, and by about 0.3 e at most, in perchlorates, where our DFT code's match a calculation with all the electrons."}, "notes": ["A Bader charge is not an oxidation state: in a salt it's usually smaller, and in an alloy it also counts how the atoms share the space.", "Our own script averages the atoms' charges, and gives any maximum of the density on a bond between two like atoms of a non-metal or metalloid to those atoms.", "Electrons between the atoms, as in an electride, count as an atom's unless the density has a maximum there.", "The remaining notes are on the crystal's structure and ground state.", "r²SCAN puts the magnetic metals Cr, Fe and Co too low in energy beside many of their compounds, so one that has been made can seem unstable, most of all where that element is among its competing phases.", "r²SCAN can choose the wrong magnetic order in a metal."], "values": {"mean_charges_e": {"Gd": 1.71, "Fe": 0.28, "P": -0.23}, "mean_basin_volumes_Å3": {"Gd": 15.3, "Fe": 10.0, "P": 14.9}}, "structure": {"cell": {"a": 7.765}, "sites": [["Gd", "2a", 0, 0, 0], ["Fe", "8c", 0.25, 0.25, 0.25], ["P", "24g", 0, 0.1501, 0.3522]], "relaxed_in": "r²SCAN", "starting_structure": "a measured one from the Crystallography Open Database"}, "ground_state": {"method": "r²SCAN", "program": "our DFT code", "energy_above_hull_meV_per_atom": 16, "magnetic_order": "ferromagnetic"}, "run_times": {"this_property": ["Our DFT code, r²SCAN single point with Bader charges (17 atoms, 8×8×8 k-mesh, spin-polarised): 45 s on 16 vCPUs (AMD EPYC)."]}}